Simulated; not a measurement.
{"formula": "BPO4", "space_group": "P3_121", "property": "band gap under pressure", "method": {"name": "r²SCAN, from cells of slightly less and more volume with the shape and atoms relaxed, at 0 K", "program": "dft", "known_error": "In our tests of r²SCAN on nine mostly stiff crystals without moments, the gap's dE/d ln V was on average 1.0 eV from the measured one and its dE/dP 7 meV per GPa, though a soft crystal's error per GPa can be many times that."}, "notes": ["The remaining notes are on the crystal's structure and ground state.", "A real form can lie above another if it is made at high pressure or temperature. DFT can also misrank two forms, as r²SCAN puts rutile above anatase, and hcp Co above bcc.", "The gap in r²SCAN is typically 20 to 30% too narrow, by our tests."], "caution": "The crystal's structure or ground state is in some doubt; see the notes after the results.", "values": {"gap_slope_with_pressure_meV_per_GPa": 63.9, "gap_slope_with_log_volume_eV": -6.04, "least_direct_gap_slope_with_log_volume_eV": -5.78, "hydrostatic_bulk_modulus_GPa": 94.6}, "measured": ["Measured on BPO4 (I-4): bulk modulus 56 GPa (powder, high-pressure X-ray diffraction)."], "structure": {"cell": {"a": 4.477, "c": 9.943}, "sites": [["B", "3a", 0.4661, 0, "1/3"], ["P", "3b", 0.4654, 0, "5/6"], ["O", "6c", 0.1232, 0.7183, 0.7764], ["O", "6c", 0.1358, 0.7293, 0.2812]], "relaxed_in": "r²SCAN", "starting_structure": "a measured one from the Crystallography Open Database"}, "ground_state": {"method": "r²SCAN", "program": "dft", "energy_above_hull_meV_per_atom": 27, "band_gap_eV": 8.07, "magnetic_order": "none"}, "notes_on_the_results": {"notes": ["With 2% less and more volume (steps of 0.02 in ln V), and the shape and atoms relaxed, the pressure changes by +1.97 and −1.81 GPa, which is a bulk modulus of 94.6 GPa. Each 1% of volume changes a by 0.39% and c by 0.23%.", "The r²SCAN gap changes by +122 meV when squeezed and by −120 meV when stretched, so dE/d ln V is −6.04 eV and dE/dP is 63.9 meV per GPa.", "The least direct gap changes by +119 meV when squeezed and by −112 meV when stretched, so its dE/d ln V is −5.78 eV and its dE/dP is 61.1 meV per GPa.", "The remaining notes are on the crystal's structure and ground state.", "The crystal lies 27 meV per atom above another structure of this formula, a measured one (COD 1010299) in space group I-4."]}, "run_times": {"this_property": ["r²SCAN relaxation in a fixed cell, 5 runs (18 atoms, 243 k-points): from 9 s (2 steps) to 14 s (6 steps) on 16 vCPUs (AMD EPYC), summing to 57 s.", "r²SCAN single point with band energies, 3 runs (18 atoms, 75 k-points, bands at 34 k-points): 11 to 13 s each on 4 vCPUs (AMD EPYC), summing to 36 s.", "Together these used 18 vCPU-minutes."]}}